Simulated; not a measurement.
{"formula": "AgPN2", "space_group": "I-42d", "property": "electric field gradients and quadrupole couplings", "method": {"name": "r²SCAN", "program": "dft", "known_error": "In our tests on 74 crystals, 83 quadrupole couplings of various elements lay typically 10% from the measured ones, and within 25% four times in five, though small ones can be far off."}, "notes": ["The gradients are for atoms at rest. Vzz is the tensor's principal value of largest size. A coupling is the size of eQVzz/h, for the isotope's tabulated quadrupole moment Q (Stone, IAEA, INDC(NDS)-0833, 2021).", "The remaining notes are on the crystal's structure and ground state.", "The gap in r²SCAN is typically 20 to 30% too narrow, by our tests."], "values": {"sites": {"Ag": {"Vzz_1e21_V_per_m2": 8.84, "asymmetry": 0.0}, "P": {"Vzz_1e21_V_per_m2": -0.46, "asymmetry": 0.0}, "N": {"Vzz_1e21_V_per_m2": 5.64, "asymmetry": 0.56, "Vzz_axis": "at 21° to its shortest bond (to P)", "isotope": "14N", "quadrupole_coupling_size_MHz": 2.79, "highest_NQR_line_MHz": 2.48}}}, "structure": {"cell": {"a": 4.868, "c": 7.447}, "sites": [["Ag", "4a", 0, 0, 0], ["P", "4b", 0, 0, 0.5], ["N", "8d", 0.3785, 0.25, 0.125]], "relaxed_in": "r²SCAN", "starting_structure": "a calculated one from the Alexandria database"}, "ground_state": {"method": "r²SCAN", "program": "dft", "energy_above_hull_meV_per_atom": 114, "magnetic_order": "none"}, "notes_on_the_results": {"notes": ["By Löwdin's projections, N's p orbital along the axis of Vzz holds 1.30 electrons, and the two across it 1.63 each on average. These counts move charge from anions to cations, so they compare only between sites with like neighbours, and to about 0.03 electron. In our tests such counts followed large changes of a gradient, but not always those of about 10%."]}, "run_times": {"this_property": ["r²SCAN single point with electric field gradients (8 atoms, 432 k-points): 8 s on 4 vCPUs (AMD EPYC).", "r²SCAN single point (8 atoms, 432 k-points): 6 s on 4 vCPUs (AMD EPYC).", "Together these used 56 vCPU-seconds."]}}